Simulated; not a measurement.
{"formula": "HfZrO4", "space_group": "I4_1md", "property": "band gap under pressure", "method": {"name": "r²SCAN, from cells of slightly less and more volume with the shape and atoms relaxed, at 0 K", "program": "dft", "known_error": "In our tests of r²SCAN on nine mostly stiff crystals without moments, the gap's dE/d ln V was on average 1.0 eV from the measured one and its dE/dP 7 meV per GPa, though a soft crystal's error per GPa can be many times that."}, "notes": ["The slopes leave out spin–orbit coupling, which can change them.", "The remaining notes are on the crystal's structure and ground state.", "The gap in r²SCAN is typically 20 to 30% too narrow, by our tests."], "caution": "Some of these results are doubtful; see the notes after them.", "values": {"gap_slope_with_pressure_meV_per_GPa": null, "gap_slope_with_log_volume_eV": null, "least_direct_gap_slope_with_log_volume_eV": -0.9, "hydrostatic_bulk_modulus_GPa": 188}, "structure": {"cell": {"a": 7.178, "c": 10.43}, "sites": [["Hf", "8b", 0, 0.2502, 0], ["Zr", "8b", 0, 0.2498, 0.499], ["O", "4a", 0, 0, 0.0969], ["O", "4a", 0, 0, 0.3484], ["O", "4a", 0, 0, 0.5986], ["O", "4a", 0, 0, 0.8471], ["O", "16c", 0.2482, 0.2511, 0.1512]], "relaxed_in": "r²SCAN", "starting_structure": "a calculated one from the Materials Project"}, "ground_state": {"method": "r²SCAN", "program": "dft", "energy_above_hull_meV_per_atom": 37, "band_gap_eV": 4.82, "band_gap_with_spin_orbit_eV": 4.82, "magnetic_order": "none"}, "notes_on_the_results": {"notes": ["With 2% less and more volume (steps of 0.02 in ln V), and the shape and atoms relaxed, the pressure changes by +3.98 and −3.53 GPa, which is a bulk modulus of 188 GPa. Each 1% of volume changes a by 0.25% and c by 0.50%.", "The r²SCAN gap changes by +3 meV when squeezed and by −13 meV when stretched. Those make no single slope, as the top of the valence bands moves to another k-point when stretched. The squeezed side alone gives a dE/d ln V of −0.13 eV and the stretched side −0.64, and neither counts as a result.", "The least direct gap changes by +18 meV when squeezed and by −18 meV when stretched, so its dE/d ln V is −0.90 eV and its dE/dP is 4.8 meV per GPa.", "A slope of under 1 eV in the volume is within the method's error, so even its sign is unsure.", "The remaining notes are on the crystal's structure and ground state.", "The crystal's relaxation began in space group Cm with 24 atoms in the primitive cell, and ended within 0.03 Å of the higher symmetry of space group I4_1md."]}, "run_times": {"this_property": ["r²SCAN relaxation in a fixed cell, 9 runs (24 atoms, 144 k-points): from 12 s (1 step) to 2.1 min (3 steps) on 16 vCPUs, summing to 8.6 min.", "r²SCAN single point with band energies, 3 runs (24 atoms, 48 k-points, bands at 50 k-points): 10 to 26 s each on 16 vCPUs, summing to 46 s.", "Together these used 2.5 vCPU-hours."]}}